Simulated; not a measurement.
{"formula": "Rb2TmInI6", "space_group": "R-3", "property": "band gap", "method": {"name": "HSE06, without phonons or spin–orbit coupling, but for the values that name the coupling", "program": "our DFT code", "known_error": "In our tests on six semiconductors with 4f electrons in the core, HSE06's gap was narrower than the measured one, mostly an edge of absorption, by 0.35 eV on average and by up to 0.6."}, "notes": ["Real 4f levels can lie within the gap, and absorb light below it.", "Coordinates of k are in the reciprocal axes of the conventional cell.", "The remaining notes are on the crystal's structure and ground state.", "Tm is calculated as trivalent, with its 4f electrons held in the core, so their moment and levels are left out. Its PAW file is pslibrary's, regenerated with an added f projector that was set by agreement with VASP.", "Tm's empty 4f level may really lie below the conduction band, and narrow the gap.", "The ground state's values with spin–orbit coupling are our DFT code's without it, plus the changes that VASP finds in r²SCAN, since our DFT code can't add it with our PAW files that hold 4f electrons in the core."], "caution": "The crystal's structure or ground state is in some doubt; see the notes after the results.", "structure": {"cell": {"a": 8.933, "c": 19.652}, "sites": [["Rb", "6c", 0, 0, 0.2425], ["Tm", "3a", 0, 0, 0], ["In", "3b", 0, 0, 0.5], ["I", "18f", 0.0359, 0.4241, 0.7529]], "relaxed_in": "r²SCAN+rVV10", "starting_structure": "a calculated one from the Alexandria database"}, "values": {"band_gap_eV": 3.25, "gap_type": "indirect, but nearly direct", "valence_top_at": "zone-boundary point k = (0.5, 0, 0.5)", "conduction_bottom_at": "zone-boundary point k = (0, 0, 1.5)", "least_direct_gap_eV": 3.26, "least_direct_gap_at": "zone-boundary point k = (0.5, 0, 0.5)", "band_gap_with_spin_orbit_eV": 3.13, "least_direct_gap_with_spin_orbit_eV": 3.14}, "ground_state": {"method": "r²SCAN+rVV10", "program": "our DFT code", "energy_above_hull_meV_per_atom": 30, "band_gap_eV": 2.79, "band_gap_with_spin_orbit_eV": 2.67, "magnetic_order_without_4f_moments": "none"}, "notes_on_the_results": {"notes": ["The gap with spin–orbit coupling is HSE06's, less the 0.12 eV that the coupling takes from the gap in VASP's r²SCAN on this structure. That is only an estimate, and may be too wide, since VASP's band edges weren't searched for. The least direct gap with it is estimated in the same way. The coupling can't be added in our DFT code, since our PAW files with 4f electrons in the core are only scalar-relativistic.", "The remaining notes are on the crystal's structure and ground state.", "The crystal's relaxation moved far from the starting structure.", "The crystal's relaxation began in space group R3 with 10 atoms in the primitive cell, and ended within 0.03 Å of the higher symmetry of space group R-3.", "The ground state's band edges weren't searched for again with spin–orbit coupling, so its gap with that may be too wide."]}, "run_times": {"this_property": ["Our DFT code, HSE06 single point with band energies (10 atoms, 3×3×3 k-mesh, bands at 6 k-points): 3.2 min on 16 vCPUs (Intel Xeon)."]}}